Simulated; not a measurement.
{"formula": "Rb3TcF8", "space_group": "P6_3mc", "property": "refractive index and optical absorption", "method": {"name": "r²SCAN by independent particles, moved to HSE06's gap, without excitons, local fields, phonons or spin–orbit coupling", "program": "dft", "known_error": "We have no test on magnets, and in our tests on 54 other crystals with direct gaps over 1.2 eV, it missed the refractive index measured below the gap by 3% on average."}, "notes": ["In a magnet one shift for all transitions is crude, and those within an ion's own shell, which colour many such crystals, are missing.", "The onsets share the error of HSE06's gap. In our one test on a magnet of a 4d or 5d metal HSE06's gap was about 2 eV wider than the measured one, and in 44 magnetic insulators of 3d metals it missed by 0.7 eV on average.", "The remaining notes are on the crystal's structure and ground state.", "r²SCAN can choose the wrong magnetic order, or give one to a crystal that really has none."], "caution": "The crystal's structure or ground state is in some doubt; see the notes after the results.", "structure": {"cell": {"a": 8.254, "c": 7.011}, "sites": [["Rb", "6c", 0.1555, 0.8445, 0], ["Tc", "2b", "1/3", "2/3", 0.4399], ["F", "2a", 0, 0, 0.2528], ["F", "2b", "1/3", "2/3", 0.1618], ["F", "6c", 0.228, 0.772, 0.6106], ["F", "6c", 0.4634, 0.5366, 0.3581]], "relaxed_in": "r²SCAN", "starting_structure": "a guess, made by putting other elements into another crystal's structure, and relaxing or resizing it with learned potentials"}, "values": {"refractive_index_at_long_wavelengths": 1.55, "electronic_permittivity": 2.39, "refractive_index_at_589_nm": 1.56, "refractive_index_at_589_nm_by_polarisation": {"across c": 1.56, "along c": 1.57}, "birefringence_at_long_wavelengths": 0.004, "birefringence_at_589_nm": 0.005, "abbe_number": 50, "onset_of_direct_absorption_at_1_per_μm_eV": 4.01, "onset_above_band_gap_eV": 0.09, "onset_of_direct_absorption_at_10_per_μm_eV": 6.41, "direct_absorption_at_589_nm_per_μm": 0, "efficiency_of_an_ideal_solar_cell_0.5_μm_thick_by_direct_absorption_percent": 0.0}, "ground_state": {"method": "r²SCAN", "program": "dft", "energy_above_hull_meV_per_atom": 1, "magnetic_order": "antiferromagnetic", "kind_of_order_is_decided_in_this_method": false}, "notes_on_the_results": {"notes": ["Every transition is moved up by 1.64 eV, which makes the least direct gap 3.92 eV, as in HSE06. That is also its band gap.", "The transition across r²SCAN's least direct gap, at L, is forbidden or nearly so: its Kane energy 2|p|²/m is under 0.01 eV. No transition at that point up to 3.0 eV higher has a mean Kane energy of 1 eV.", "Up to 11 eV, the mean ε₂, smoothed by 0.1 eV, has 5 peaks, of which the lowest in energy and the most prominent are 1.9 at 7.5 eV, 2.3 at 8.2 eV, 4.3 at 9.7 eV and 3.9 at 10.3 eV.", "The remaining notes are on the crystal's structure and ground state.", "The magnetic order is undecided, since the lowest states are too close to rank with confidence.", "Without a U, the gap in r²SCAN of a compound with moments on an open d shell can be several times too narrow."]}, "run_times": {"this_property": ["HSE06 single point with band energies (24 atoms, 3×3×3 k-mesh, bands at 5 k-points, spin-polarised): 2.5 min on 16 vCPUs (Intel Xeon).", "r²SCAN single point with independent-particle optics (24 atoms, 150 k-points, 191 bands, k·p interpolation between the k-points, spin-polarised): 2.6 min on 16 vCPUs (Intel Xeon).", "r²SCAN single point with independent-particle optics (24 atoms, 150 k-points, 1 k-point for the optics, 47 empty bands, spin-polarised): 1.7 min on 16 vCPUs (Intel Xeon).", "Together these used 1.8 vCPU-hours."]}}